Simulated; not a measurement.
{"material": "amorphous Al₇₇Y₁₂K₁₁ oxide", "nominal_atomic_percent": {"Al": 32.22, "K": 4.6, "O": 58.16, "Y": 5.02}, "how_its_cells_were_made": "The learned potential PET-MAD-S 1.6 cooled 6 melts of about 100 atoms (starting temperature 3100 to 3900 K) at 68 to 86 K/ps, with its pressure corrected to DFT's, to 45% of their starting temperature, and then to 300 K in a few ps. VASP, in r²SCAN+rVV10 without spin, then relaxed each glass's atoms and volume at 0 K. Springs kept the hot anions from pairing. So fast a quench leaves more disorder than a real glass has, and the composition may really crystallise or unmix.", "cell": "Number 6 of 6. One cell's values scatter about the glass's.", "atoms_in_the_cell": {"Al": 32, "K": 5, "O": 58, "Y": 5}, "structure": {"method": "A learned potential's quench, last relaxed in r²SCAN+rVV10 by our DFT code.", "cubic_cell_side_angstrom": 10.811, "positions_angstrom": {"Al": [[5.34, 4.07, 1.62], [9.31, 6.35, 8.92], [9.21, 10.14, 2.19], [6.38, 0.85, 1.11], [10.5, 4.54, 7.01], [6.73, 0.1, 6.95], [4.34, 2.68, 10.27], [5.0, 4.53, 8.14], [4.0, 7.4, 3.99], [2.78, 10.66, 5.45], [3.5, 0.86, 7.99], [3.15, 0.14, 0.51], [8.71, 2.2, 5.62], [1.34, 0.82, 3.0], [4.28, 10.68, 3.29], [7.97, 3.27, 2.66], [6.32, 6.14, 2.68], [6.24, 6.39, 10.2], [0.91, 6.0, 4.32], [10.32, 10.3, 5.05], [0.34, 3.67, 2.17], [7.49, 8.83, 4.41], [4.9, 8.95, 6.0], [9.71, 9.67, 8.1], [8.13, 0.2, 9.74], [0.26, 4.85, 10.13], [9.68, 7.49, 5.9], [0.61, 1.39, 7.08], [2.26, 3.72, 8.24], [5.33, 8.71, 1.42], [1.32, 10.26, 9.6], [10.2, 8.41, 10.56]], "K": [[5.69, 2.92, 5.12], [3.07, 6.31, 0.27], [1.58, 8.6, 2.22], [2.92, 3.69, 4.69], [2.55, 6.91, 7.3]], "O": [[0.84, 5.07, 5.77], [3.89, 9.29, 0.57], [4.97, 6.11, 8.98], [7.42, 1.68, 6.7], [5.04, 7.25, 5.41], [0.75, 3.06, 7.57], [7.99, 7.71, 5.65], [0.34, 0.01, 8.19], [6.54, 10.79, 10.34], [0.38, 5.31, 2.77], [3.06, 10.48, 9.23], [9.53, 8.1, 8.9], [7.31, 7.7, 3.03], [1.24, 2.53, 3.09], [6.5, 2.65, 1.71], [9.82, 4.57, 8.88], [7.85, 5.07, 2.89], [2.3, 1.09, 6.69], [8.66, 1.86, 9.66], [9.13, 3.63, 6.48], [10.19, 6.38, 10.68], [3.92, 0.94, 4.6], [1.67, 5.11, 9.14], [6.13, 8.04, 10.81], [8.02, 2.34, 4.09], [10.19, 9.13, 6.39], [8.18, 0.47, 1.37], [6.39, 9.92, 5.39], [4.85, 7.34, 2.44], [9.68, 10.2, 10.12], [1.47, 0.64, 0.07], [3.95, 3.86, 0.65], [10.71, 0.21, 2.24], [3.13, 2.33, 9.0], [2.84, 0.19, 2.29], [1.22, 10.55, 4.5], [3.89, 9.19, 4.16], [10.41, 7.22, 4.33], [9.75, 6.26, 7.13], [8.95, 9.84, 3.97], [0.65, 3.6, 0.42], [7.59, 6.09, 9.11], [4.57, 1.21, 0.39], [6.34, 4.58, 7.02], [9.5, 3.11, 1.87], [3.36, 9.51, 6.62], [8.05, 10.33, 8.04], [3.54, 4.29, 7.23], [5.66, 3.33, 9.28], [6.22, 5.51, 0.91], [5.76, 8.6, 7.55], [1.09, 8.67, 10.25], [5.19, 0.48, 7.75], [2.45, 6.7, 4.05], [10.14, 1.08, 5.85], [9.63, 8.56, 1.45], [5.7, 10.34, 2.26], [5.21, 4.81, 3.21]], "Y": [[5.09, 9.5, 9.36], [6.64, 6.69, 7.02], [9.34, 6.55, 2.38], [7.79, 3.37, 8.32], [10.23, 1.58, 0.4]]}}, "density": {"method": "The volume that VASP's r²SCAN+rVV10 gave after the learned potential's quench.", "known_error": "It was 4% from the measured density (root mean square) in 45 oxide glasses and dense films.", "g_per_cm3": 3.2}, "thermal_conductivity": {"method": "Calculated by the harmonic theory of Allen and Feldman, in r²SCAN+rVV10 without spin, by our plane-wave PAW DFT code. That relaxed the cell's atoms again at its volume, to 0.003 eV/Å, and found its force constants by perturbation theory, at 500 eV and Γ. They were interpolated to 4×4×4 wavevectors, with the long-ranged forces of the Born charges. A mode's diffusivity sums its couplings to the others by the heat flux, and we gave that sum's delta function a Gaussian's standard deviation of 1.3 meV, which is four spacings of the lower half of the modes. The modes have Bose–Einstein statistics, and the structure is frozen at every temperature. Anharmonicity, the long free paths of sound waves, any electrons' heat and a film's interfaces are left out.", "known_error": "It usually reads low, and it failed its check on films. For about 55 bulk oxide glasses at room temperature, it gave a median 0.8 of the measured value, and 0.65 to 1.1 for eight in ten. About a quarter of those were measured as diffusivities, which we multiplied by our own heat capacities. For 19 oxide and nitride films the median was 0.8 too, but that range was 0.5 to 1.6, and it predicted the changes between one laboratory's films no better than assuming none. In–Zn and In–Ga–Zn oxides read 0.45 to 0.75, and no oxide of Hf or Zr could be checked. Other temperatures are nearly unchecked, and the cold values can be much lower still, as Si₃N₄'s was at 100 K.", "cautions": ["Some of these results are doubtful; see the notes after them."], "at_300_k_w_per_m_k": 1.1, "along_x_y_and_z_at_300_k_w_per_m_k": [1.15, 1.07, 1.09], "by_temperature_w_per_m_k": {"100 K": 0.483, "150 K": 0.716, "200 K": 0.888, "250 K": 1.01, "300 K": 1.1, "400 K": 1.22, "500 K": 1.29, "600 K": 1.33}, "notes_on_the_results": {"cautions": ["In this cell, some interpolated modes away from Γ are imaginary, and are left out."]}}, "dielectric_response": {"method": "Perturbation theory in r²SCAN+rVV10 by our DFT code, on a shifted 2×2×2 mesh, with the ions' part from the harmonic modes at Γ. One soft mode can dominate that part in a cell.", "known_error": "These weren't themselves checked against measurements. In 356 oxide cells both constants were a median 2% above those of a method in VASP, whose static constant erred by about 25% against measured oxides. That one was 1.6 to 1.8 times too high for five of nine films with much La or Zr, and only 0.4 to 0.6 of the four highest measured constants, those of Nb₂O₅, SrTa₂O₆, LaLuO₃ and a bismuth borate.", "electronic_dielectric_constant": 2.79, "static_dielectric_constant": 9.69, "mean_born_charges_e": {"Al": 2.63, "K": 1.21, "O": -1.86, "Y": 3.53}}, "run_times": ["r²SCAN+rVV10 relaxation, perturbation theory with a field and Allen–Feldman sums in our DFT code (100 atoms): 511 s on 16 vCPUs (AMD EPYC)."]}